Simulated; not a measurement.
{"formula": "Ca2InTaO6", "space_group": "C2/m", "property": "elastic stiffness", "method": {"name": "r²SCAN, from the stresses under strains of about 1% with the atoms relaxed, at 0 K", "program": "dft", "known_error": "In our tests of r²SCAN on semiconductors and insulators without moments, the bulk modulus was typically 6% from the measured one (167 crystals), and the shear modulus 4%, mostly too high (57)."}, "notes": ["The constants are the independent ones, in Voigt's notation, with x along a and y in the plane of a and b.", "The first three moduli are a polycrystal's, as Hill's means of Reuss's and Voigt's bounds, and they give the sound speeds and the Debye temperature. The hydrostatic bulk modulus is a single crystal's, in the limit of zero pressure. The minimum conductivity is Cahill's estimate of what vibrations alone would carry in the same solid fully disordered, at high temperature, and isn't the crystal's.", "An elastically stable crystal can still have unstable vibrations.", "The values leave out spin–orbit coupling.", "The remaining notes are on the crystal's structure and ground state.", "In a wide-gap oxide of Ti, V, Nb, Ta, Mo or W, the gap in r²SCAN is typically 0 to 15% below the measured edge of absorption, by our tests."], "caution": "The crystal's structure or ground state is in some doubt; see the notes after the results.", "structure": {"cell": {"a": 9.694, "b": 5.67, "c": 5.616, "beta": 124.88}, "sites": [["Ca", "4i", 0.2491, 0, 0.7252], ["In", "2a", 0, 0, 0], ["Ta", "2d", 0, 0.5, 0.5], ["O", "4i", 0.2637, 0, 0.1507], ["O", "8j", 0.0631, 0.2573, 0.3244]], "relaxed_in": "r²SCAN", "starting_structure": "a calculated one from the Alexandria database"}, "values": {"bulk_modulus_GPa": 168, "shear_modulus_GPa": 78.8, "young_modulus_GPa": 204, "poisson_ratio": 0.3, "elastically_stable": true, "elastic_constants_GPa": {"C11": 282, "C12": 90.5, "C13": 127, "C22": 276, "C23": 121, "C33": 287, "C44": 85.4, "C55": 82.7, "C66": 62.5, "C15": -4.0, "C25": -12.6, "C35": -23.3, "C46": -0.6}, "density_g_per_cm3": 6.19, "hydrostatic_bulk_modulus_GPa": 166, "bulk_modulus_bounds_GPa": [166, 169], "shear_modulus_bounds_GPa": [77.7, 79.9], "universal_anisotropy_index": 0.16, "bulk_over_shear_modulus": 2.13, "young_moduli_along_x_y_z_GPa": [220, 219, 200], "linear_compressibilities_along_x_y_z_per_TPa": [2.08, 2.24, 1.7], "longitudinal_sound_speed_km_per_s": 6.64, "transverse_sound_speed_km_per_s": 3.57, "mean_sound_speed_km_per_s": 3.98, "debye_temperature_K": 509, "minimum_lattice_thermal_conductivity_W_per_m_K": 1.4}, "ground_state": {"method": "r²SCAN", "program": "dft", "energy_above_hull_meV_per_atom": 30, "magnetic_order": "none"}, "notes_on_the_results": {"notes": ["The remaining notes are on the crystal's structure and ground state.", "The crystal lies 30 meV per atom above another structure of this formula, one from the Materials Project in space group P2_1/c."]}, "run_times": {"this_property": ["r²SCAN relaxation in a fixed cell for the elastic constants, 9 runs (10 atoms, 5×5×5 k-mesh): from 7 s (2 steps) to 13 s (5 steps) on 16 vCPUs (AMD EPYC), summing to 85 s."]}}